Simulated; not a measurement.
{"formula": "Ca6CuN", "space_group": "C2/m", "property": "plasma frequency and Fermi velocity", "method": {"name": "r²SCAN+rVV10", "program": "The DFT code and BoltzTraP2 26.3.1", "known_error": "In our tests on 28 metals, its plasma frequencies missed the measured ones by 13% in the median and were mostly too high, most of all in the magnets Fe and FeSn, at 1.7 and 2.6 times the measured."}, "notes": ["BoltzTraP2 interpolated the bands from 654 irreducible k-points. The sums over the Fermi surface are at 300 K, without spin–orbit coupling. The plasma frequency is Drude's, unscreened. All electrons are taken to have one mean free path λ, which isn't calculated. Correlations that make electrons heavier are left out."], "values": {"plasma_frequency_eV": 2.82, "rms_fermi_velocity_1e5_m_per_s": 3.84, "resistivity_times_mean_free_path_1e-16_ohm_m2": 25.5, "lowest_plasma_frequency_eV": 2.63, "highest_plasma_frequency_eV": 2.99, "resistivity_times_mean_free_path_along_best_axis_1e-16_ohm_m2": 22.4, "resistivity_times_mean_free_path_along_worst_axis_1e-16_ohm_m2": 28.1}, "structure": {"cell": {"a": 6.802, "b": 11.387, "c": 6.552, "beta": 106.24}, "sites": [["Ca", "4i", 0.2518, 0, 0.7031], ["Ca", "8j", 0.1973, 0.3481, 0.7391], ["Cu", "2a", 0, 0, 0], ["N", "2d", 0, 0.5, 0.5]], "relaxed_in": "r²SCAN+rVV10", "starting_structure": "a calculated one from the Alexandria database"}, "ground_state": {"method": "r²SCAN+rVV10", "program": "dft", "energy_above_hull_meV_per_atom": 81, "magnetic_order": "none"}, "notes_on_the_results": {"notes": ["The plasma frequency is 2.99 eV at 4° from [10−1], 2.83 along b and 2.63 at 6° from [101], with a root mean square of 2.82. On their own k-mesh, these sums have 0.63 states per eV and atom at the Fermi level.", "The resistivity times λ is 22.4 × 10⁻¹⁶ Ω m² at 6° from [10−1], 26.8 along b and 28.1 at 9° from [101], with a harmonic mean of 25.5."]}, "run_times": {"this_property": ["r²SCAN+rVV10 single point with band energies, 5 runs (8 atoms, 192 k-points): from 12 s (bands at 94 k-points) to 19 s (bands at 320 k-points) on 16 vCPUs (Intel Xeon), summing to 75 s.", "BoltzTraP2, band interpolation and Boltzmann transport, 3 runs (8 atoms, 6 bands): from 2 s (94 irreducible k-points) to 4 s (654 irreducible k-points) on 4 vCPUs (Intel Xeon), summing to 8 s.", "Together these used 21 vCPU-minutes."]}}